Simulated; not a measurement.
{"formula": "TlAg2PO4", "space_group": "I222", "property": "Bader charges", "method": {"name": "r²SCAN, with Bader's analysis of the density", "program": "our DFT code", "known_error": "In our tests on over 100 crystals, our DFT code's and VASP's mean charges of an element differed by 0.01 e in the median, and by about 0.3 e at most, in perchlorates, where our DFT code's match a calculation with all the electrons."}, "notes": ["A Bader charge is not an oxidation state: in a salt it's usually smaller, and in an alloy it also counts how the atoms share the space.", "Our own script averages the atoms' charges, and gives any maximum of the density on a bond between two like atoms of a non-metal or metalloid to those atoms.", "The values leave out spin–orbit coupling.", "The remaining notes are on the crystal's structure and ground state.", "r²SCAN puts Cu's and Ag's filled d levels too high, so such a compound's gap is typically 0.8 to 1.5 eV too narrow, and can close."], "values": {"mean_charges_e": {"Tl": 0.78, "Ag": 0.67, "P": 3.83, "O": -1.49}, "mean_basin_volumes_Å3": {"Tl": 24.2, "Ag": 18.5, "P": 2.9, "O": 13.6}}, "structure": {"cell": {"a": 5.569, "b": 5.88, "c": 7.238}, "sites": [["Tl", "2a", 0, 0, 0], ["Ag", "4j", 0, 0.5, 0.285], ["P", "2c", 0, 0, 0.5], ["O", "8k", 0.1612, 0.1532, 0.3772]], "relaxed_in": "r²SCAN", "starting_structure": "a calculated one from the Alexandria database"}, "ground_state": {"method": "r²SCAN", "program": "our DFT code", "energy_above_hull_meV_per_atom": 0, "magnetic_order": "none"}, "run_times": {"this_property": ["Our DFT code, r²SCAN single point with Bader charges (8 atoms, 7×7×7 k-mesh): 22 s on 4 vCPUs (Intel Xeon)."]}}